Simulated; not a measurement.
{"formula": "RbK2IF8", "space_group": "I-4m2", "property": "Bader charges", "method": {"name": "r²SCAN, with Bader's analysis of the density", "program": "our DFT code", "known_error": "In our tests on over 100 crystals, our DFT code's and VASP's mean charges of an element differed by 0.01 e in the median, and by about 0.3 e at most, in perchlorates, where our DFT code's match a calculation with all the electrons."}, "notes": ["A Bader charge is not an oxidation state: in a salt it's usually smaller, and in an alloy it also counts how the atoms share the space.", "Our own script averages the atoms' charges, and gives any maximum of the density on a bond between two like atoms of a non-metal or metalloid to those atoms.", "The values leave out spin–orbit coupling.", "The remaining notes are on the crystal's structure and ground state.", "The gap of a halide in r²SCAN is typically 25 to 35% too narrow, by our tests.", "With spin–orbit coupling a gap in r²SCAN is usually too narrow, so it needn't be nearer the real one than the gap without."], "values": {"mean_charges_e": {"Rb": 0.91, "K": 0.91, "I": 3.01, "F": -0.72}, "mean_basin_volumes_Å3": {"Rb": 24.2, "K": 19.5, "I": 11.9, "F": 15.3}}, "structure": {"cell": {"a": 5.91, "c": 11.932}, "sites": [["Rb", "2a", 0, 0, 0], ["K", "2b", 0, 0, 0.5], ["K", "2c", 0, 0.5, 0.25], ["I", "2d", 0, 0.5, 0.75], ["F", "16j", 0.206, 0.2897, 0.6471]], "relaxed_in": "r²SCAN", "starting_structure": "a calculated one from the Alexandria database"}, "ground_state": {"method": "r²SCAN", "program": "our DFT code", "energy_above_hull_meV_per_atom": 41, "magnetic_order": "none"}, "notes_on_the_results": {"notes": ["The basins leave out 5% of the cell, where the density is under 0.001 electrons per bohr³."]}, "run_times": {"this_property": ["Our DFT code, r²SCAN single point with Bader charges (12 atoms, 200 k-points): 9 s on 4 vCPUs (AMD EPYC)."]}}